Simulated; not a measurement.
{"formula": "Cu2HgGeSe2S2", "space_group": "C2", "property": "point defect", "of": {"defect": "Pm on Hg's site"}, "method": {"name": "HSE06 supercell at one k-point, with the atoms held where r²SCAN left them after a search in PBEsol, and corrected for its size, with the 4f electrons of Pm held in the core, as many as Pm³⁺ has", "program": "VASP 6.6.1, with our DFT code for the band gap and the permittivities, and pydefect 0.10.1 for the correction", "known_error": "This sort of defect wasn't checked systematically, but donors' levels deeper than 0.1 eV were 0.3 eV from measured ones on average, and anion vacancies' 0.5 eV; any level at which the 4f shell of Pm gains or loses an electron is missing, and so is any charge that needs one; those tests had no host whose gap r²SCAN closes."}, "notes": ["The 4f electrons of Pm are held in the core, so any band edge, level or trapping that they would bring is left out.", "A shallow level's depth isn't the hybrid's own, since the model takes its mass and permittivity from the study in r²SCAN.", "The remaining notes are on the crystal's structure and ground state.", "The ground state's two gaps alone don't show whether spin–orbit coupling has inverted the bands.", "r²SCAN puts Cu's and Ag's filled d levels too high, so such a compound's gap is typically 0.6 to 1.1 eV too narrow, and can close."], "caution": "Some of these results are doubtful; see the notes after them.", "values": {"host_band_gap_eV": 0.76, "stable_charges": [1, 0], "transition_levels": [{"charges": "+1/0", "above_valence_band_eV": 0.76, "below_conduction_band_eV": 0.0, "kind": "shallow donor"}]}, "structure": {"cell": {"a": 12.11, "b": 5.64, "c": 5.656, "beta": 117.1}, "sites": [["Cu", "4c", 0.2505, 0, 0.2803], ["Hg", "2a", 0, 0.5024, 0], ["Ge", "2b", 0, 0.0176, 0.5], ["Se", "4c", 0.1398, 0.7805, 0.8652], ["S", "4c", 0.1323, 0.234, 0.4036]], "relaxed_in": "r²SCAN", "starting_structure": "a calculated one from the Open Quantum Materials Database"}, "ground_state": {"method": "r²SCAN", "program": "our DFT code", "energy_above_hull_meV_per_atom": 19, "magnetic_order": "none"}, "notes_on_the_results": {"notes": ["Charges from +1 to −1 were calculated, in a supercell of 48 atoms whose images lie 10.4 Å apart. There, at one mean-value k-point, away from Γ, VASP relaxed ten defect structures with PBEsol, and then, with r²SCAN, the best at each charge that the defect held. A relaxation stops, often at its first step in the second functional, once it is predicted to gain under 4 meV more in the first or 8 meV in the second, and that gain is counted. One that runs out of steps may have up to 50 meV left. The size correction (after Kumagai and Oba) uses a static permittivity of 13.8 to 16.2 by axis, from our DFT code's perturbation theory with r²SCAN. That functional gives this crystal a direct gap of only 0.06 eV, so the permittivity is a rough one, from a coarse k-mesh that avoids the points of high symmetry.", "VASP then ran HSE06 on two of the defect's structures and on the perfect cell, with the atoms held. Those are the states that were stable in r²SCAN or might become so, and the hybrid hasn't tested any other charge. The valence-band top is the perfect cell's highest level, moved by r²SCAN's step from its k-point to the true top, and the gap of 0.8 eV is HSE06's by our DFT code. Spin–orbit coupling is left out, and may narrow that gap by up to a few tenths of an eV.", "As the Fermi level rises through the gap, the defect's charge goes from +1 to 0. (+1/0) is shallow: no deeper state of its electron was found, and a hydrogen-like model with a calculated band mass of 0.087 free-electron masses binds it by under 0.01 eV. No negative state was found to be stable in the gap.", "Counting from the valence-band top, the study from r²SCAN's energies, in the same gap, has (+1/0) shallow, under 0.01 eV from the conduction-band bottom by a hydrogen-like model.", "At a charge of +1, it has 2 S at 2.66 to 2.72 Å and 2 Se at 2.78 to 2.99 Å, where Hg had 2 S at 2.60 Å and 2 Se at 2.66 Å, and lies 0.7 Å off the site.", "In HSE06 some of the charge is in a band at a charge of 0, so that state is left out.", "These further numbers aren't settled. A state at a charge of 0 isn't counted, since some of the charge is in a band. If it is counted, then by HSE06's own states, at +1 and 0, (+1/0) lies 0.79 eV inside the conduction band. The energy of so spread an electron depends on the cell. At its one k-point, the perfect crystal's lowest empty level lies 1.09 eV above the conduction-band bottom, and the electron gains up to 0.13 eV by exchange with itself.", "With so narrow a gap in r²SCAN the bands are far from parabolic, so the band mass is rough, and so is a shallow level's depth. Only the nearest neighbours are listed, so longer bonds may be left out."]}, "run_times": {"this_property": ["Our DFT code, r²SCAN single point (8 atoms, 60 k-points): 12 s on 4 vCPUs (AMD EPYC).", "Our DFT code, HSE06 single point with band energies, 2 runs (8 atoms, 5×5×5 k-mesh): 2.3 min (bands at 1 k-point) and 3.5 min (bands at 5 k-points) on 16 vCPUs (AMD EPYC).", "Our DFT code, HSE06 single point (8 atoms, 5×5×5 k-mesh): 1.7 min on 16 vCPUs (AMD EPYC).", "Our DFT code, r²SCAN single point with band energies (8 atoms, 5×5×5 k-mesh, bands at 4 k-points): 12 s on 4 vCPUs (AMD EPYC).", "Our DFT code, r²SCAN DFPT permittivity and Born charges with their ground state (8 atoms, 48 k-points): 2.6 min on 16 vCPUs (AMD EPYC).", "Our DFT code, r²SCAN DFPT Γ-point phonons with their ground state (8 atoms, 48 k-points): 14 min on 16 vCPUs (AMD EPYC).", "pydefect, finite-size charge corrections, 9 runs: 2 to 3 s each on 4 vCPUs (AMD EPYC), summing to 19 s.", "Its runs, timed or not, include those on the perfect crystal, and the semilocal search for the defect's structures."]}}